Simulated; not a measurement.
{"formula": "Na3Ag5Cl8", "space_group": "R-3m", "property": "refractive index and optical absorption", "method": {"name": "r²SCAN by independent particles, moved to HSE06's gap, without excitons, local fields, phonons or spin–orbit coupling", "program": "dft", "known_error": "In our tests on 54 crystals with direct gaps over 1.2 eV, it missed the refractive index measured below the gap by 3% on average, while Abbe numbers were about a quarter too high, and absorption near the edge was often only half the measured."}, "notes": ["The onsets share the error of HSE06's gap. In our tests on 80 compounds of Cu or Ag, HSE06 missed the measured gap by 0.35 eV on average, and was usually too narrow.", "The remaining notes are on the crystal's structure and ground state.", "r²SCAN puts Cu's and Ag's filled d levels too high, so such a compound's gap is typically 1 to 2 eV too narrow, and can close."], "values": {"refractive_index_at_long_wavelengths": 1.86, "electronic_permittivity": 3.48, "refractive_index_at_589_nm": 1.9, "birefringence_at_long_wavelengths": 0.005, "birefringence_at_589_nm": 0.006, "abbe_number": 33, "onset_of_direct_absorption_at_1_per_μm_eV": 4.82, "onset_above_band_gap_eV": 1.8, "onset_of_direct_absorption_at_10_per_μm_eV": 5.1, "direct_absorption_at_589_nm_per_μm": 0, "efficiency_of_an_ideal_solar_cell_0.5_μm_thick_by_direct_absorption_percent": 0.0}, "structure": {"cell": {"a": 7.906, "c": 19.162}, "sites": [["Na", "9d", 0.5, 0, 0.5], ["Ag", "3a", 0, 0, 0], ["Ag", "3b", 0, 0, 0.5], ["Ag", "9e", 0.5, 0, 0], ["Cl", "6c", 0, 0, 0.2503], ["Cl", "18h", 0.1662, 0.8338, 0.5839]], "relaxed_in": "r²SCAN", "starting_structure": "a calculated one from the Alexandria database"}, "ground_state": {"method": "r²SCAN", "program": "dft", "energy_above_hull_meV_per_atom": 6, "magnetic_order": "none"}, "notes_on_the_results": {"notes": ["Every transition is moved up by 0.93 eV, which makes the least direct gap 3.02 eV, as in HSE06. That is also its band gap.", "The transition across r²SCAN's least direct gap, at Γ, is forbidden or nearly so: its Kane energy 2|p|²/m is under 0.01 eV. The first transition at that point whose mean Kane energy is 1 eV or more lies 2.20 eV higher.", "Direct absorption that is under 1 per μm, but can still matter in a thick piece, begins at the least direct gap of 3.02 eV.", "Some polarisation reaches 1 per μm at 4.75 eV, and at 4.85 eV all of them do, a spread of 0.09 eV. By axis, it is first reached at 4.85 eV across c and 4.75 eV along c.", "Up to 10 eV, the mean ε₂, smoothed by 0.1 eV, has peaks of 2.8 at 6.4 eV, 4.5 at 8.4 eV and 4.3 at 9.7 eV.", "Sunlight (AM1.5G) offers 1.8 mA/cm² above the band gap of 3.02 eV, of which a film 500 nm thick on a mirror, with no reflection at its front, absorbs 0.0. With only the radiative loss of a perfect absorber with that gap, a film's efficiency would be 0.0%."]}, "run_times": {"this_property": ["HSE06 single point with band energies (16 atoms, 3×3×3 k-mesh, bands at 2 k-points): 33 s on 16 vCPUs (Intel Xeon).", "r²SCAN single point with independent-particle optics (16 atoms, 4×4×4 k-mesh, 155 bands, k·p interpolation between the k-points): 2.0 min on 4 vCPUs (Intel Xeon).", "r²SCAN single point with independent-particle optics (16 atoms, 4×4×4 k-mesh, 1 k-point for the optics, 27 empty bands): 36 s on 4 vCPUs (Intel Xeon).", "Together these used 19 vCPU-minutes."]}}